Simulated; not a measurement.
{"formula": "NdIr3", "space_group": "R-3m", "property": "orbital make-up of the electronic states", "method": {"name": "r²SCAN, with Löwdin's projections of the states", "program": "our DFT code", "known_error": "In our tests on 61 crystals, our DFT code and VASP agreed within 0.05 eV on a centre and 1 point on a share nine times in ten, but another choice of orbitals often changes a share by 10 to 60% of itself, and typically moves a centre by 0.1 eV, or by 0.3 for an early metal's d and 0.7 for a metal's p."}, "notes": ["Our DFT code projects the states on free atoms' orbitals, made orthogonal by Löwdin's method, and our own script averages over energy, so counts and shares are approximate.", "A shell's centre is the mean energy of the middle 80% of its filled states, over all its element's atoms, and its marks are the means around their 10% and 90% points. Its count includes its share of the bonds, so a formally empty shell has one too.", "Energies are from the Fermi level, and states are counted down to −12 eV, or −17 for Nd 5d. A shell may have gaps between its marks, so its centre is a mean and needn't be a level. Weight in a distant band can pull a mark far out, and the centre too.", "Densities of states are of both spins, and are converged to about 5%, except beside narrow peaks and in dips. Those at the Fermi level are averaged over about 0.1 eV, so beside a steep edge they take in its tail.", "The rest of the states lies in shells that aren't named, such as most elements' outer s, or in no orbital, as between the atoms. Most metals' empty p shells aren't projected on, so their neighbours' counts and shares take in part of that weight.", "The d shell of Nd is wide enough to take in part of the neighbours' states, so its weight in the filled states and at the Fermi level can be too high.", "These states are calculated without spin–orbit coupling, which would split Ir 5d.", "The remaining notes are on the crystal's structure and ground state.", "Nd is calculated as trivalent, with its 4f electrons held in the core, so their moment and levels are left out. Its PAW file is pslibrary's, regenerated with an added f projector that was set by agreement with VASP.", "The ground state's values with spin–orbit coupling are our DFT code's without it, plus the changes that VASP finds in r²SCAN, since our DFT code can't add it with our PAW files that hold 4f electrons in the core."], "caution": "The crystal's structure or ground state is in some doubt; see the notes after the results.", "values": {"filled_shells": {"Nd 5d": {"electrons_per_atom": 2.2, "centre_eV": -2.84, "lower_mark_eV": -5.6, "upper_mark_eV": -0.7}, "Ir 5d": {"electrons_per_atom": 7.9, "centre_eV": -3.03, "lower_mark_eV": -5.5, "upper_mark_eV": -0.7}}, "states_at_the_fermi_level_per_eV_per_atom": 0.84, "mean_states_per_eV_per_atom_in_ranges_from_the_fermi_level": {"−1.5 to 0 eV": 1.18, "−0.3 to 0 eV": 0.85, "0 to 0.3 eV": 0.74, "0 to 1.5 eV": 0.64}, "shares_at_the_fermi_level_percent": {"Ir 5d": 81, "Nd 5d": 10, "the rest": 9}, "states_at_the_fermi_level_per_eV_per_atom_of_its_element": {"Nd 5d": 0.33, "Ir 5d": 0.91}}, "structure": {"cell": {"a": 5.349, "c": 26.4}, "sites": [["Nd", "3a", 0, 0, 0], ["Nd", "6c", 0, 0, 0.1395], ["Ir", "3b", 0, 0, 0.5], ["Ir", "6c", 0, 0, 0.3318], ["Ir", "18h", 0.1646, 0.8354, 0.4139]], "relaxed_in": "r²SCAN", "starting_structure": "a calculated one from the Materials Project"}, "ground_state": {"method": "r²SCAN", "program": "our DFT code", "energy_above_hull_meV_per_atom": 0, "magnetic_order_without_4f_moments": "none"}, "notes_on_the_results": {"notes": ["Within 1.5 eV of the Fermi level the density of states, per eV and atom and averaged over about 0.1 eV, is highest (1.54) at −1.00 eV. Within 1.5 eV of the Fermi level it is lowest (0.45) at +0.50 eV.", "The remaining notes are on the crystal's structure and ground state.", "Learned potentials relaxed some other structures of this formula and put them higher, and DFT didn't calculate them, so one may still be lower."]}, "run_times": {"this_property": ["Our DFT code, r²SCAN single point with density of states (12 atoms, 8×8×8 k-mesh, 15×15×15 k-mesh for the density of states): 46 s on 16 vCPUs (AMD EPYC)."]}}